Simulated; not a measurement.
{"step": "SiIN(CH3)2* → N(CH3)2* + SiI*", "face": "C54-TiSi₂(111)", "about": "Part of a network of reactions for the thermal atomic layer deposition of TiSi2 on itself. The slab was cut from the crystal at rev-vdW-DF2's lattice (a = 4.805, b = 8.267, c = 8.541 Å), and is 6.9 Å thick, with its lowest 42% of atoms held and Si outermost. In rev-vdW-DF2 it had the lowest surface energy of 26 endings of 9 low-index faces that aren't polar, each in its smallest cell, at chemical potentials midway between those of the film's equilibria with its two neighbouring solids. In rev-vdW-DF2's tests of this slab with Cl, CO and an adatom, a finer k-mesh than the energies' moved an energy of adsorption by up to 0.01 eV (1.1%), a wider cell (where the site was the same) by 0.006 eV (0.5%), and more held layers by 0.04 eV (3.5%), where the percentages are of those energies' mean size. The film is taken to be this form of the crystal, though it may grow in another, or be amorphous.", "method": "Plane-wave PAW DFT in our DFT code. rev-vdW-DF2 made the structures and vibrations, from starts that learned potentials proposed, and r²SCAN+rVV10, optB88-vdW and RPBE are single points on those structures. optB88-vdW is close kin to rev-vdW-DF2, so their agreement shows little, and RPBE has no dispersion, so it binds large fragments too weakly. A star marks what is adsorbed. Each fragment is alone in its cell on a clean face, where a film that grows is crowded and rough. Energies are electronic, with no zero-point energy unless they say so. The slab is Ti24Si48, with its lowest 30 atoms held, in a cell of 1.36 nm² by 25 Å, with a dipole correction. Its k-mesh is 2×2 shifted for structures and 3×3 for energies, which are extrapolated from a Gaussian smearing of 0.2 eV. Each energy had a search for lower electronic states. rev-vdW-DF2's also tested for a magnet, and the other methods have spin only where it found one. Wavenumbers are with the slab held still, so by the reduced mass the stretch of a bond to one of its atoms is too low, by up to about half where that atom is much the lighter. Reactants and products are each at their lowest found, and apart, from runs that aren't among those timed here. Atoms count as bonded within 1.22 times the sum of their covalent radii plus 0.1 Å, and hollows of different stacking aren't told apart.", "search": "The learned potential PET-MAD began 18 scans and 40 guesses with the bonds half made, and refined the lowest, which it also tried at 24 other places. Another learned potential climbed from 32 copies of the lowest tops. DFT tried 3 of the lowest paths, and a lower one may exist. Moves between sites and conformers are taken to be faster than the step. One calculator jumped between all these structures, which is the likely cause of any warning on its trajectory's energy.", "known_errors": ["Against 15 barriers of small molecules on Ru, Rh, Ir and NiAl, derived from measurements (three are those of functionals that match molecular beams, one of them RPBE), the mean absolute error was 0.41 eV (46% of the mean size) in rev-vdW-DF2, 0.50 (55%) in r²SCAN+rVV10, 0.35 (39%) in optB88-vdW and 0.16 (18%) in RPBE. On average rev-vdW-DF2 put the 7 from the gas 0.56 eV (77%) too low, the 5 splittings on the surface 0.29 eV (31%) too low and the 3 recombinations 0.28 eV (22%) too high. In rev-vdW-DF2, 29 differences between them of over 0.2 eV (0.87 on average) were 58% off, and 86% had the right sign. So rev-vdW-DF2 missed our pass mark (0.2 eV and 25%, with differences under 50% off and 85% right in sign). RPBE met it. Trends between faces are barely tested. No measured case had a halogen, a precursor or a large ligand, or was on Mo or a silicide.", "A random 162 steps were searched again on PET-MAD alone, about three times as hard and from another seed. In rev-vdW-DF2 its top was over 0.1 eV lower (about 14% of a typical barrier) in 24, and that much higher in 11. Only 10 of the lower ones were converged saddles that lead to the products, and those were at most 0.5 eV lower.", "As a test of the program alone, VASP made r²SCAN+rVV10 single points on the same structures for 1099 steps of smaller fragments without spin. Its barriers differed from our DFT code's by a mean 0.004 eV (0.6% of their mean size), and by at most 0.03."], "outcome": "The top is a saddle that was converged on DFT's forces, with a negative curvature along its mode. DFT relaxations from its two sides gave the structures before and after it. Those could stop at 0.05 eV/Å, so either may be a shelf and no true minimum.", "top_above_the_reactants_eV": {"rev-vdW-DF2": 0.51, "r²SCAN+rVV10": 0.59, "optB88-vdW": 0.57, "RPBE": 0.55, "range": "0.08 eV, 14% of their mean size (0.08 eV without RPBE)"}, "reaction_energy_eV": {"rev-vdW-DF2": 0.11, "r²SCAN+rVV10": 0.14, "optB88-vdW": 0.21, "RPBE": 0.25, "range": "0.14 eV, 79% of their mean size (0.10 eV without RPBE)", "signs": "agree"}, "rates": {"about": "By transition-state theory, at kT/h over the highest in free energy of the top and the two sides, with no tunnelling, diffusion or count of equivalent paths. Where two fragments meet, a constant is per site, and is to be multiplied by both coverages. The adsorbate's atoms vibrate harmonically on a rigid slab, with imaginary modes and those under 50 cm⁻¹ raised to that, which understates the entropy of what is loosely bound.", "°C": [200, 300, 400], "forward": {"rev-vdW-DF2_zero_point_change_to_the_top_eV": -0.02, "rev-vdW-DF2_prefactor_over_the_top_at_300_°C_per_s": "3.6e+12", "log10_rate_constant_per_s": {"rev-vdW-DF2": [7.4, 8.3, 9.0], "r²SCAN+rVV10": [6.5, 7.6, 8.3], "optB88-vdW": [6.7, 7.8, 8.5], "RPBE": [7.0, 8.0, 8.7], "range": [0.9, 0.7, 0.7], "range_without_RPBE": [0.9, 0.7, 0.7]}}, "backward": {"rev-vdW-DF2_zero_point_change_to_the_top_eV": -0.02, "rev-vdW-DF2_prefactor_over_the_top_at_300_°C_per_s": "4.4e+12", "log10_rate_constant_per_s": {"rev-vdW-DF2": [8.6, 9.3, 9.8], "r²SCAN+rVV10": [8.0, 8.8, 9.4], "optB88-vdW": [9.0, 9.6, 10.1], "RPBE": [9.6, 10.2, 10.6], "range": [1.6, 1.4, 1.2], "range_without_RPBE": [1.0, 0.8, 0.7]}}}, "in_rev-vdW-DF2": {"apart": {"SiIN(CH3)2*": "N to 1 Si; Si to 2 Si and 1 Ti", "N(CH3)2*": "N to 1 Si and 1 Ti", "SiI*": "Si to 3 Si and 2 Ti"}, "along_the_path": {"before": {"eV_against_the_top_on_the_structures_mesh": 0.0, "parting_N5–Si10_Å": 2.09, "bonded": "N to 1 Si; Si to 3 Si and 2 Ti"}, "top": {"eV_against_the_top_on_the_structures_mesh": 0.0, "parting_N5–Si10_Å": 2.15, "bonded": "N to 1 Si; Si to 3 Si and 2 Ti"}, "after": {"eV_against_the_top_on_the_structures_mesh": -0.67, "parting_N5–Si10_Å": 3.39, "bonded": "N to 1 Si; Si to 3 Si and 2 Ti"}}, "at_the_top": {"bonds_to_the_slab_Å": {"N5–Si(s)": [1.87], "Si10–Si(s)": [2.38, 2.57, 2.85], "Si10–Ti(s)": [2.57, 2.89]}, "own_bonds_Å": {"C1–N5": 1.47, "N5–C6": 1.47, "N5–Si10": 2.15, "Si10–I11": 2.55}, "bader_charge_e": -0.78, "bader_charges_e": {"C1": 0.29, "N5": -1.42, "C6": 0.3, "Si10": 0.34, "I11": -0.42}, "work_function_eV": {"clean": 4.68, "with_it": 4.25}, "d_band_centre_of_the_bonded_atoms_when_clean_eV": 1.08, "largest_move_of_a_slab_atom_Å": 0.71, "wavenumbers_cm-1": "24i 27 62 77 114 127 179 196 217 227 271 297 351 390 500 880 1016 1066 1117 1127 1207 1378 1402 1418 1428 1437 1446 2911 2917 2980 2984 2997 3010", "structure_Å": "C1 0.00 0.00 2.73; H2 0.45 -0.96 3.04; H3 -0.23 0.60 3.62; H4 0.72 0.55 2.11; N5 -1.23 -0.24 1.96; C6 -2.25 -0.92 2.78; H7 -1.87 -1.90 3.13; H8 -3.15 -1.10 2.18; H9 -2.50 -0.30 3.65; Si10 -1.77 1.46 0.76; I11 -2.48 2.85 2.79; Si(s) -1.07 -0.73 0.16; Ti(s) -2.75 2.29 -1.83; Ti(s) 0.15 1.45 -0.96; Si(s) -0.92 3.79 -0.64; Si(s) -3.48 0.08 -0.56"}}, "notes_on_the_results": {"doubts": ["The minimum just after the top lies 0.28 eV below the products apart, so the way back from there is that much higher."]}, "run_times": ["a search for a fragment's poses with the learned potential PET-MAD (83 atoms): 475 s on 16 vCPUs (AMD EPYC).", "a search for a step's saddles with the learned potential PET-MAD (83 atoms): 910 s on 16 vCPUs (AMD EPYC).", "rev-vdW-DF2 search for a saddle and its ends in our DFT code, with the learned potential PET-MAD choosing the steps (83 atoms): 722 s on 16 vCPUs (AMD EPYC).", "rev-vdW-DF2 relaxation of a slab in our DFT code (72 atoms): 25 s on 16 vCPUs (AMD EPYC).", "rev-vdW-DF2 single point on a slab in our DFT code, with a search for lower electronic states, 3 runs (72 to 83 atoms): 14 to 316 s each on 16 vCPUs (AMD EPYC).", "r²SCAN+rVV10 single point on a slab in our DFT code, with a search for lower electronic states, 2 runs (72 to 83 atoms): 85 to 176 s each on 16 vCPUs (AMD EPYC).", "optB88-vdW single point on a slab in our DFT code, with a search for lower electronic states, 2 runs (72 to 83 atoms): 27 to 54 s each on 16 vCPUs (AMD EPYC).", "RPBE single point on a slab in our DFT code, with a search for lower electronic states, 2 runs (72 to 83 atoms): 19 to 46 s each on 16 vCPUs (AMD EPYC).", "searches for saddles and their ends with a learned potential, and not DFT (83 atoms): 35 s on one shared H100.", "rev-vdW-DF2 force constants of an adsorbate by finite differences in our DFT code, 2 runs (83 atoms): 460 to 677 s each on 16 vCPUs (AMD EPYC)."]}